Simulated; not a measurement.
{"formula": "AgIn(SeO4)2", "space_group": "R-3", "property": "effective masses", "method": {"name": "r²SCAN without spin–orbit coupling or phonons, as the bare bands' conductivity masses, averaged over each edge's carriers at 300 K", "program": "The DFT code and BoltzTraP2 26.3.1", "known_error": "We have no test on bands as narrow as its holes', whose masses depend strongly on the functional, and whose real carriers often hop as small polarons, while in our tests the electrons' masses of 12 semiconductors were 8% off HSE06's."}, "notes": ["A carrier's mass is the harmonic mean over directions.", "The distance to the next band is the least at one k-point, among the states within 0.1 eV of the edge.", "Spin–orbit coupling on its heavy atoms can change the masses markedly.", "Values are capped at 50 mₑ. A heavier mass is only rough, and the interpolation's noise can make it far too light.", "Coordinates of k are in the reciprocal axes of the conventional cell.", "The remaining notes are on the crystal's structure and ground state.", "r²SCAN puts Cu's and Ag's filled d levels too high, so such a compound's gap is typically 0.8 to 1.5 eV too narrow, and can close."], "caution": "Some of these results are doubtful; see the notes after them.", "structure": {"cell": {"a": 5.011, "c": 22.029}, "sites": [["Ag", "3a", 0, 0, 0], ["In", "3b", 0, 0, 0.5], ["Se", "6c", 0, 0, 0.2508], ["O", "6c", 0, 0, 0.3241], ["O", "18f", -0.001, 0.3107, 0.225]], "relaxed_in": "r²SCAN", "starting_structure": "a calculated one from the Alexandria database"}, "values": {"electron_mass_mₑ": 0.39, "electron_masses_by_direction_mₑ": {"in the ab plane": 0.37, "along c": 0.42}, "electron_density_of_states_mass_mₑ": 0.38, "effective_density_of_conduction_states_at_300_K_per_cm3": 5.9e+18, "conduction_bottom_at": "Γ", "distance_to_the_next_conduction_band_eV": 2.35, "hole_mass_mₑ": 4.4, "hole_masses_by_direction_mₑ": {"in the ab plane": 3.0, "along c": "over 50"}, "hole_density_of_states_mass_mₑ": 14, "effective_density_of_valence_states_at_300_K_per_cm3": 1.3e+21, "valence_top_at": "zone-boundary point k = (0, 0.5, 1)", "distance_to_the_next_valence_band_eV": 0.0}, "ground_state": {"method": "r²SCAN", "program": "dft", "energy_above_hull_meV_per_atom": 27, "magnetic_order": "none"}, "notes_on_the_results": {"notes": ["Holes, whose edge lies at the zone-boundary point k = (0, 0.5, 1): 3.03 mₑ in the ab plane and 53 along c, with a harmonic mean of 4.42. Their density-of-states mass, with all bands and valleys, is 14.2 mₑ. At the edge's own wavevector, the next band lies 0.21 eV lower. Among the states within 0.1 eV of the edge, that vertical distance falls to zero.", "With spin–orbit coupling the valence top is at Γ, so the holes' masses may differ from these."]}, "run_times": {"this_property": ["r²SCAN single point with band energies (12 atoms, 64 k-points, bands at 56 k-points): 8 s on 4 vCPUs (AMD EPYC).", "r²SCAN single point with band energies, 4 runs (12 atoms, 64 k-points): from 9 s (bands at 264 k-points) to 15 s (bands at 300 k-points) on 16 vCPUs (AMD EPYC), summing to 48 s.", "BoltzTraP2, band interpolation and Boltzmann transport (12 atoms, 5 bands, 580 irreducible k-points): 8 s on 4 vCPUs (AMD EPYC).", "Together these used 14 vCPU-minutes."]}}